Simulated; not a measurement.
{"formula": "Nb4MnRu5", "space_group": "C2/m", "property": "orbital make-up of the electronic states", "method": {"name": "r²SCAN, with Löwdin's projections of the states", "program": "our DFT code", "known_error": "In our tests on 61 crystals, our DFT code and VASP agreed within 0.05 eV on a centre and 1 point on a share nine times in ten, but another choice of orbitals often changes a share by 10 to 60% of itself, and typically moves a centre by 0.1 eV, or by 0.3 for an early metal's d and 0.7 for a metal's p."}, "notes": ["Our DFT code projects the states on free atoms' orbitals, made orthogonal by Löwdin's method, and our own script averages over energy, so counts and shares are approximate.", "A shell's centre is the mean energy of the middle 80% of its filled states, over all its element's atoms, and its marks are the means around their 10% and 90% points. Its count includes its share of the bonds, so a formally empty shell has one too.", "Energies are from the Fermi level, and states are counted down to −12 eV, or −17 for Nb 4d. A shell may have gaps between its marks, so its centre is a mean and needn't be a level. Weight in a distant band can pull a mark far out, and the centre too.", "Densities of states are of both spins, and are converged to about 5%, except beside narrow peaks and in dips. Those at the Fermi level are averaged over about 0.1 eV, so beside a steep edge they take in its tail.", "The rest of the states lies in shells that aren't named, such as most elements' outer s, or in no orbital, as between the atoms. Most metals' empty p shells aren't projected on, so their neighbours' counts and shares take in part of that weight.", "The remaining notes are on the crystal's structure and ground state.", "r²SCAN can give a metal moments that are too large, or that the real one lacks, and can choose the wrong order."], "values": {"filled_shells": {"Nb 4d": {"electrons_per_atom": 4.1, "centre_eV": -3.2, "lower_mark_eV": -5.1, "upper_mark_eV": -0.9}, "Mn 3d": {"electrons_per_atom": 5.7, "centre_eV": -2.55, "lower_mark_eV": -4.3, "upper_mark_eV": -0.6}, "Ru 4d": {"electrons_per_atom": 7.3, "centre_eV": -3.05, "lower_mark_eV": -4.9, "upper_mark_eV": -1.1}}, "states_at_the_fermi_level_per_eV_per_atom": 0.69, "mean_states_per_eV_per_atom_in_ranges_from_the_fermi_level": {"−1.5 to 0 eV": 0.74, "−0.3 to 0 eV": 0.63, "0 to 0.3 eV": 0.72, "0 to 1.5 eV": 1.06}, "shares_at_the_fermi_level_percent": {"Ru 4d": 40, "Nb 4d": 32, "Mn 3d": 19, "the rest": 9}, "states_at_the_fermi_level_per_eV_per_atom_of_its_element": {"Nb 4d": 0.55, "Mn 3d": 1.29, "Ru 4d": 0.55}}, "structure": {"cell": {"a": 14.532, "b": 4.295, "c": 5.349, "beta": 112.72}, "sites": [["Nb", "4i", 0.1979, 0, 0.2668], ["Nb", "4i", 0.4155, 0, 0.1827], ["Mn", "2a", 0, 0, 0], ["Ru", "2c", 0, 0, 0.5], ["Ru", "4i", 0.2025, 0, 0.7889], ["Ru", "4i", 0.3841, 0, 0.636]], "relaxed_in": "r²SCAN", "starting_structure": "a calculated one from the Alexandria database"}, "ground_state": {"method": "r²SCAN", "program": "our DFT code", "energy_above_hull_meV_per_atom": 95, "magnetic_order": "ferromagnetic"}, "notes_on_the_results": {"notes": ["Within 1.5 eV of the Fermi level the density of states, per eV and atom and averaged over about 0.1 eV, is highest (1.36) at +1.40 eV. Within 1.5 eV of the Fermi level it is lowest (0.53) at −0.45 eV."]}, "run_times": {"this_property": ["Our DFT code, r²SCAN single point with density of states (10 atoms, 567 k-points, 3,328-point k-mesh for the density of states, spin-polarised): 2.9 min on 16 vCPUs (AMD EPYC)."]}}